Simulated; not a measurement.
{"formula": "SrTiSi2O7", "space_group": "Cmcm", "property": "vacancy", "of": {"defect": "O vacancy", "site": ["O", "4a", 0, 0, 0], "charge": 0}, "method": {"name": "r²SCAN supercell, relaxed in a fixed cell", "program": "dft", "known_error": "In 25 pure metals the vacancy's energy was 0.3 eV from the measured one on average and up to 1.1 eV off, and O's in twelve oxides 0.8 eV and up to 1.9; no alloy or metallic compound was checked, and of magnetic compounds only two oxides, whose O vacancies were 0.3 and 0.9 eV too high."}, "notes": ["It is in a supercell of 88 atoms that repeats every 10.5 Å.", "In the compound the chemical potential of O is at most its element's, and wherever it is lower, the vacancy costs less by as much.", "Only the neutral defect was calculated, though in a crystal with a gap a charged one may cost less.", "An element's sites are numbered in the order in which the structure lists them.", "The remaining notes are on the crystal's structure and ground state.", "In a wide-gap oxide of Ti, V, Nb, Ta, Mo or W, the gap in r²SCAN is typically 0 to 15% below the measured edge of absorption, by our tests."], "values": {"formation_energy_with_its_atom_put_in_its_element_eV": 5.16, "the_same_with_no_atom_moved_eV": 6.59, "element_as": "O₂ molecules", "change_of_net_moment_muB": 0.0}, "structure": {"cell": {"a": 5.352, "b": 14.462, "c": 7.083}, "sites": [["Sr", "4c", 0, 0.3011, 0.25], ["Ti", "4c", 0, 0.6085, 0.25], ["Si", "8f", 0, 0.1092, 0.5251], ["O", "4a", 0, 0, 0], ["O", "4c", 0, 0.4934, 0.25], ["O", "4c", 0, 0.8606, 0.25], ["O", "16h", 0.25, 0.154, 0.0622]], "relaxed_in": "r²SCAN", "starting_structure": "a calculated one from the Materials Project"}, "ground_state": {"method": "r²SCAN", "program": "dft", "energy_above_hull_meV_per_atom": 13, "magnetic_order": "none"}, "notes_on_the_results": {"notes": ["Of the sites that DFT relaxed, the cheapest is O1.", "Relaxing moves the nearest atoms: 2 Si by 0.37 Å inwards. The distances that shorten by 0.4 Å or more, to under 3.6 Å, are 1 Si–Si from 3.18 to 2.44 Å, 4 O–Si from 4.04 to 3.43 Å and 2 O–Si from 4.09 to 3.54 Å.", "The crystal's gap in r²SCAN is 4.25 eV, and the vacancy leaves no level deep in it, and no free electrons or holes. Its filled levels lie up to about 0.2 eV above the valence band, so any electrons that it frees lie there or lower.", "A learned potential (PET-OMat) gave DFT its first guesses, and found no other low minimum by pushing the atoms around this vacancy. From the undistorted crystal, DFT reached the same energy. Also relaxed: O2, 0.70 eV higher (its largest move is Ti's 0.39 Å and its highest filled level lies about 4.1 eV above the valence band). Further sites were relaxed only with that potential, which puts O4 and O3 higher, though it can misrank them."]}, "run_times": {"this_property": ["The learned potential PET-OMat, relaxations of a supercell with a vacancy (87 atoms, 4 defect positions): 2.4 min on 16 vCPUs (AMD EPYC).", "r²SCAN relaxation in a fixed cell, 6 runs (9 k-points): from 25 s (88 atoms, 6 steps) to 1.7 min (87 atoms, spin-polarised, 7 steps) on 16 vCPUs, summing to 5.1 min.", "r²SCAN relaxation in a fixed cell (87 atoms, 9 k-points, 7 steps): 69 s on 4 vCPUs (Intel Xeon 6975P-C).", "r²SCAN single point, 6 runs (87 atoms): from 14 s (18 k-points) to 64 s (9 k-points, spin-polarised) on 16 vCPUs, summing to 4.5 min.", "r²SCAN single point, 7 runs: from 9 s (22 atoms, 36 k-points) to 5.9 min (87 atoms, 9 k-points, spin-polarised) on 4 vCPUs, summing to 15 min.", "Together these used 4.3 vCPU-hours.", "Its runs, timed or not, include those on the perfect crystal, but not any shared ones behind its element's energy."]}}